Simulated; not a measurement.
{"material": "amorphous La₀.₇Si₀.₃O₁.₆₅ on 4H-SiC", "family": "amorphous insulators on GaN and silicon carbide", "design": {"channel": "4H-SiC", "host": "La", "guest": "Si", "share": 0.3, "nitrogen": 0}, "what": "one periodic stack of amorphous La₀.₇Si₀.₃O₁.₆₅ and 4H-SiC(0001), with two interfaces", "formula": "La24C120H24O68Si130", "method": "Quenched from the melt with the learned potential PET-MAD, and partly relaxed in r²SCAN with the channel's inner planes held. The barriers use this stack's line-up, HSE06 edges for the channel, and dielectric-dependent PBE0 edges for the vibrating glass. The channel is two mirrored halves, whose backs are capped with hydrogen and face each other across a gap.", "check_against_measurements": {"summary": "Barriers for holes were compared with 18 photoemission values from three groups, mostly of simple oxides on GaN. A change of insulator within one group's values was 0.63 eV off, against 1.03 eV for predicting no change, but among the metal oxides alone it was hardly better than predicting no change. Barriers for electrons failed the same check (1.6 eV off, no better than no change), and oxynitrides, the interface's own dipole and the other properties are unchecked.", "properties": {"barrier for holes": {"bar": "missed, with an error in a change of 0.63 eV, where 0.5 was allowed and predicting no change gives 1.03", "least_change_taken_as_resolved": "0.65 eV"}}, "failed": {"barrier for electrons": "an error in a change of 1.63 eV, against a bar of 0.50 and 1.60 for predicting no change"}}, "known_limit": "Against 12 measured cases on GaN and SiC, ten of this method's conduction edges were within about 0.8 eV, as often high as low. MgO's was about 3 eV too low, and that of an oxide of Al and Ti 1.5 eV too high. So a change in the barrier for electrons between insulators was no better than predicting none.", "caveats": ["By our own rule, a cell is partly crystallised if its cations' strongest Bragg peak is over half a perfect crystal's. Glassy ones have 0.15 to 0.4 of it, and some lie between.", "The hybrid's gaps of these glasses can miss those of real films by about 2 eV either way. Silica's is 9.9 eV against a measured 8.9 (Afanas'ev and Stesmans, 2000), and MgO's barriers on GaN are 2.3 eV for holes and 0.1 for electrons, against a measured 1.2 and 2.8 (Supardan and colleagues, 2019)."], "quench_ps": 13.8, "partly_crystallised": false, "strongest_bragg_peak_of_the_cations": 0.258, "barriers_ev": {"electrons": 1.678, "holes": 1.221}, "r2scan_gap_at_one_k_point_ev": 0.935, "largest_force_left_ev_angstrom": 0.104, "structure_from_learned_potential": {"lattice_angstrom": [[9.228, 5.328, 0.0], [-9.228, 5.328, 0.0], [0.0, 0.0, 46.197]], "sites_fractional": [["Si", 0.9921, 0.4977, 0.596], ["Si", 0.1633, 0.8308, 0.586], ["Si", 0.9989, 0.0036, 0.5927], ["Si", 0.1681, 0.3362, 0.5958], ["Si", 0.3306, 0.6654, 0.5941], ["Si", 0.3296, 0.1655, 0.593], ["Si", 0.4972, 0.5046, 0.5929], ["Si", 0.6686, 0.8341, 0.5899], ["Si", 0.5007, 0.9999, 0.5859], ["Si", 0.6607, 0.3407, 0.597], ["Si", 0.8313, 0.6674, 0.5941], ["Si", 0.8342, 0.1652, 0.594], ["C", 0.1623, 0.6635, 0.5804], ["C", 0.3324, 0.9982, 0.579], ["C", 0.1649, 0.168, 0.5799], ["C", 0.33, 0.5017, 0.5793], ["C", 0.4984, 0.8323, 0.579], ["C", 0.4961, 0.3339, 0.58], ["C", 0.6669, 0.6676, 0.5786], ["C", 0.8335, 0.0023, 0.5779], ["C", 0.6665, 0.1709, 0.5822], ["C", 0.8295, 0.4997, 0.5805], ["C", 0.9995, 0.8361, 0.5797], ["C", 0.9982, 0.3338, 0.5814], ["Si", 0.1651, 0.6647, 0.5384], ["Si", 0.3332, 0.0001, 0.5371], ["Si", 0.1664, 0.1682, 0.5391], ["Si", 0.3323, 0.4995, 0.539], ["Si", 0.4996, 0.8324, 0.5376], ["Si", 0.4997, 0.3344, 0.5393], ["Si", 0.6667, 0.666, 0.5383], ["Si", 0.8343, 0.0012, 0.5379], ["Si", 0.6677, 0.1687, 0.5388], ["Si", 0.8319, 0.4993, 0.5396], ["Si", 0.9993, 0.8335, 0.538], ["Si", 0.9999, 0.3333, 0.5398], ["C", 0.1667, 0.5, 0.5252], ["C", 0.3333, 0.8333, 0.5252], ["C", 0.1667, 1.0, 0.5252], ["C", 0.3333, 0.3333, 0.5252], ["C", 0.5, 0.6667, 0.5252], ["C", 0.5, 0.1667, 0.5252], ["C", 0.6667, 0.5, 0.5252], ["C", 0.8333, 0.8333, 0.5252], ["C", 0.6667, 1.0, 0.5252], ["C", 0.8333, 0.3333, 0.5252], ["C", 0.0, 0.6667, 0.5252], ["C", 0.0, 0.1667, 0.5252], ["Si", 0.1667, 0.5, 0.4842], ["Si", 0.3333, 0.8333, 0.4842], ["Si", 0.1667, 1.0, 0.4842], ["Si", 0.3333, 0.3333, 0.4842], ["Si", 0.5, 0.6667, 0.4842], ["Si", 0.5, 0.1667, 0.4842], ["Si", 0.6667, 0.5, 0.4842], ["Si", 0.8333, 0.8333, 0.4842], ["Si", 0.6667, 1.0, 0.4842], ["Si", 0.8333, 0.3333, 0.4842], ["Si", 0.0, 0.6667, 0.4842], ["Si", 0.0, 0.1667, 0.4842], ["C", 0.1667, 0.6667, 0.4705], ["C", 0.3333, 0.0, 0.4705], ["C", 0.1667, 0.1667, 0.4705], ["C", 0.3333, 0.5, 0.4705], ["C", 0.5, 0.8333, 0.4705], ["C", 0.5, 0.3333, 0.4705], ["C", 0.6667, 0.6667, 0.4705], ["C", 0.8333, 0.0, 0.4705], ["C", 0.6667, 0.1667, 0.4705], ["C", 0.8333, 0.5, 0.4705], ["C", 0.0, 0.8333, 0.4705], ["C", 0.0, 0.3333, 0.4705], ["Si", 0.1667, 0.6667, 0.4297], ["Si", 0.3333, 0.0, 0.4297], ["Si", 0.1667, 0.1667, 0.4297], ["Si", 0.3333, 0.5, 0.4297], ["Si", 0.5, 0.8333, 0.4297], ["Si", 0.5, 0.3333, 0.4297], ["Si", 0.6667, 0.6667, 0.4297], ["Si", 0.8333, 0.0, 0.4297], ["Si", 0.6667, 0.1667, 0.4297], ["Si", 0.8333, 0.5, 0.4297], ["Si", 0.0, 0.8333, 0.4297], ["Si", 0.0, 0.3333, 0.4297], ["C", 1.0, 0.5, 0.4162], ["C", 0.1667, 0.8333, 0.4162], ["C", 0.0, 0.0, 0.4162], ["C", 0.1667, 0.3333, 0.4162], ["C", 0.3333, 0.6667, 0.4162], ["C", 0.3333, 0.1667, 0.4162], ["C", 0.5, 0.5, 0.4162], ["C", 0.6667, 0.8333, 0.4162], ["C", 0.5, 1.0, 0.4162], ["C", 0.6667, 0.3333, 0.4162], ["C", 0.8333, 0.6667, 0.4162], ["C", 0.8333, 0.1667, 0.4162], ["Si", 1.0, 0.5, 0.3752], ["Si", 0.1667, 0.8333, 0.3752], ["Si", 0.0, 0.0, 0.3752], ["Si", 0.1667, 0.3333, 0.3752], ["Si", 0.3333, 0.6667, 0.3752], ["Si", 0.3333, 0.1667, 0.3752], ["Si", 0.5, 0.5, 0.3752], ["Si", 0.6667, 0.8333, 0.3752], ["Si", 0.5, 1.0, 0.3752], ["Si", 0.6667, 0.3333, 0.3752], ["Si", 0.8333, 0.6667, 0.3752], ["Si", 0.8333, 0.1667, 0.3752], ["C", 0.1667, 0.6667, 0.3615], ["C", 0.3333, 0.0, 0.3615], ["C", 0.1667, 0.1667, 0.3615], ["C", 0.3333, 0.5, 0.3615], ["C", 0.5, 0.8333, 0.3615], ["C", 0.5, 0.3333, 0.3615], ["C", 0.6667, 0.6667, 0.3615], ["C", 0.8333, 0.0, 0.3615], ["C", 0.6667, 0.1667, 0.3615], ["C", 0.8333, 0.5, 0.3615], ["C", 0.0, 0.8333, 0.3615], ["C", 0.0, 0.3333, 0.3615], ["H", 0.1667, 0.6667, 0.3384], ["H", 0.3333, 0.0, 0.3384], ["H", 0.1667, 0.1667, 0.3384], ["H", 0.3333, 0.5, 0.3384], ["H", 0.5, 0.8333, 0.3384], ["H", 0.5, 0.3333, 0.3384], ["H", 0.6667, 0.6667, 0.3384], ["H", 0.8333, 0.0, 0.3384], ["H", 0.6667, 0.1667, 0.3384], ["H", 0.8333, 0.5, 0.3384], ["H", 0.0, 0.8333, 0.3384], ["H", 0.0, 0.3333, 0.3384], ["Si", 0.0069, 0.5061, 0.0007], ["Si", 0.1653, 0.8336, 0.0035], ["Si", 0.9975, 0.9998, 0.0024], ["Si", 0.1662, 0.3347, 0.998], ["Si", 0.3357, 0.6791, 0.9995], ["Si", 0.3256, 0.1617, 0.9992], ["Si", 0.501, 0.4981, 0.998], ["Si", 0.6652, 0.8314, 0.9992], ["Si", 0.5021, 0.0054, 0.9972], ["Si", 0.6788, 0.3364, 0.0005], ["Si", 0.8317, 0.665, 0.002], ["Si", 0.837, 0.1711, 0.998], ["C", 0.1695, 0.6705, 0.0151], ["C", 0.3346, 0.001, 0.0131], ["C", 0.1648, 0.1685, 0.0134], ["C", 0.3346, 0.5042, 0.0111], ["C", 0.5035, 0.8399, 0.0129], ["C", 0.501, 0.3304, 0.0115], ["C", 0.6645, 0.6644, 0.0131], ["C", 0.8316, 0.0012, 0.0129], ["C", 0.6693, 0.1665, 0.0129], ["C", 0.8381, 0.5036, 0.0145], ["C", 0.9977, 0.8335, 0.0154], ["C", 0.0019, 0.3353, 0.0129], ["Si", 0.1674, 0.667, 0.0553], ["Si", 0.3346, 0.0007, 0.0545], ["Si", 0.1665, 0.1675, 0.0546], ["Si", 0.3336, 0.5009, 0.0535], ["Si", 0.5007, 0.835, 0.0541], ["Si", 0.5001, 0.3327, 0.0537], ["Si", 0.6656, 0.6659, 0.0544], ["Si", 0.8326, 0.0006, 0.0543], ["Si", 0.667, 0.1659, 0.0541], ["Si", 0.8341, 0.5004, 0.0551], ["Si", 0.9993, 0.8332, 0.0557], ["Si", 0.0002, 0.3332, 0.0541], ["C", 0.1667, 0.5, 0.068], ["C", 0.3333, 0.8333, 0.068], ["C", 0.1667, 1.0, 0.068], ["C", 0.3333, 0.3333, 0.068], ["C", 0.5, 0.6667, 0.068], ["C", 0.5, 0.1667, 0.068], ["C", 0.6667, 0.5, 0.068], ["C", 0.8333, 0.8333, 0.068], ["C", 0.6667, 1.0, 0.068], ["C", 0.8333, 0.3333, 0.068], ["C", 0.0, 0.6667, 0.068], ["C", 0.0, 0.1667, 0.068], ["Si", 0.1667, 0.5, 0.109], ["Si", 0.3333, 0.8333, 0.109], ["Si", 0.1667, 1.0, 0.109], ["Si", 0.3333, 0.3333, 0.109], ["Si", 0.5, 0.6667, 0.109], ["Si", 0.5, 0.1667, 0.109], ["Si", 0.6667, 0.5, 0.109], ["Si", 0.8333, 0.8333, 0.109], ["Si", 0.6667, 1.0, 0.109], ["Si", 0.8333, 0.3333, 0.109], ["Si", 0.0, 0.6667, 0.109], ["Si", 0.0, 0.1667, 0.109], ["C", 0.1667, 0.6667, 0.1227], ["C", 0.3333, 0.0, 0.1227], ["C", 0.1667, 0.1667, 0.1227], ["C", 0.3333, 0.5, 0.1227], ["C", 0.5, 0.8333, 0.1227], ["C", 0.5, 0.3333, 0.1227], ["C", 0.6667, 0.6667, 0.1227], ["C", 0.8333, 0.0, 0.1227], ["C", 0.6667, 0.1667, 0.1227], ["C", 0.8333, 0.5, 0.1227], ["C", 0.0, 0.8333, 0.1227], ["C", 0.0, 0.3333, 0.1227], ["Si", 0.1667, 0.6667, 0.1635], ["Si", 0.3333, 0.0, 0.1635], ["Si", 0.1667, 0.1667, 0.1635], ["Si", 0.3333, 0.5, 0.1635], ["Si", 0.5, 0.8333, 0.1635], ["Si", 0.5, 0.3333, 0.1635], ["Si", 0.6667, 0.6667, 0.1635], ["Si", 0.8333, 0.0, 0.1635], ["Si", 0.6667, 0.1667, 0.1635], ["Si", 0.8333, 0.5, 0.1635], ["Si", 0.0, 0.8333, 0.1635], ["Si", 0.0, 0.3333, 0.1635], ["C", 1.0, 0.5, 0.177], ["C", 0.1667, 0.8333, 0.177], ["C", 0.0, 0.0, 0.177], ["C", 0.1667, 0.3333, 0.177], ["C", 0.3333, 0.6667, 0.177], ["C", 0.3333, 0.1667, 0.177], ["C", 0.5, 0.5, 0.177], ["C", 0.6667, 0.8333, 0.177], ["C", 0.5, 1.0, 0.177], ["C", 0.6667, 0.3333, 0.177], ["C", 0.8333, 0.6667, 0.177], ["C", 0.8333, 0.1667, 0.177], ["Si", 1.0, 0.5, 0.218], ["Si", 0.1667, 0.8333, 0.218], ["Si", 0.0, 0.0, 0.218], ["Si", 0.1667, 0.3333, 0.218], ["Si", 0.3333, 0.6667, 0.218], ["Si", 0.3333, 0.1667, 0.218], ["Si", 0.5, 0.5, 0.218], ["Si", 0.6667, 0.8333, 0.218], ["Si", 0.5, 1.0, 0.218], ["Si", 0.6667, 0.3333, 0.218], ["Si", 0.8333, 0.6667, 0.218], ["Si", 0.8333, 0.1667, 0.218], ["C", 0.1667, 0.6667, 0.2317], ["C", 0.3333, 0.0, 0.2317], ["C", 0.1667, 0.1667, 0.2317], ["C", 0.3333, 0.5, 0.2317], ["C", 0.5, 0.8333, 0.2317], ["C", 0.5, 0.3333, 0.2317], ["C", 0.6667, 0.6667, 0.2317], ["C", 0.8333, 0.0, 0.2317], ["C", 0.6667, 0.1667, 0.2317], ["C", 0.8333, 0.5, 0.2317], ["C", 0.0, 0.8333, 0.2317], ["C", 0.0, 0.3333, 0.2317], ["H", 0.1667, 0.6667, 0.2548], ["H", 0.3333, 0.0, 0.2548], ["H", 0.1667, 0.1667, 0.2548], ["H", 0.3333, 0.5, 0.2548], ["H", 0.5, 0.8333, 0.2548], ["H", 0.5, 0.3333, 0.2548], ["H", 0.6667, 0.6667, 0.2548], ["H", 0.8333, 0.0, 0.2548], ["H", 0.6667, 0.1667, 0.2548], ["H", 0.8333, 0.5, 0.2548], ["H", 0.0, 0.8333, 0.2548], ["H", 0.0, 0.3333, 0.2548], ["O", 0.8338, 0.9806, 0.8052], ["O", 0.0163, 0.8374, 0.9213], ["La", 0.7562, 0.7387, 0.8159], ["La", 0.7982, 0.5486, 0.6686], ["O", 0.9679, 0.6224, 0.8656], ["La", 0.5158, 0.2901, 0.9389], ["O", 0.1671, 0.3291, 0.9622], ["O", 0.9111, 0.3234, 0.88], ["O", 0.9145, 0.2952, 0.767], ["O", 0.2014, 0.0846, 0.7893], ["O", 0.4359, 0.9396, 0.7983], ["O", 0.6233, 0.1632, 0.7426], ["O", 0.5215, 0.8613, 0.7013], ["O", 0.8288, 0.1349, 0.6296], ["Si", 0.8255, 0.9846, 0.6416], ["O", 0.0259, 0.5231, 0.9662], ["O", 0.6783, 0.8514, 0.6252], ["O", 0.3128, 0.8728, 0.7344], ["O", 0.2676, 0.1644, 0.6974], ["O", 0.5014, 0.4873, 0.9622], ["Si", 0.0635, 0.7917, 0.8552], ["La", 0.2755, 0.8504, 0.9247], ["O", 0.7115, 0.4452, 0.9049], ["La", 0.3375, 0.1039, 0.7429], ["La", 0.339, 0.5423, 0.9349], ["O", 0.8455, 0.6526, 0.7182], ["O", 0.3852, 0.7122, 0.8537], ["O", 0.5057, 0.9236, 0.8913], ["La", 0.1427, 0.5195, 0.8655], ["O", 0.5934, 0.5607, 0.6854], ["La", 0.9005, 0.4121, 0.9282], ["O", 0.3018, 0.147, 0.964], ["O", 0.8451, 0.7731, 0.766], ["O", 0.8436, 0.1754, 0.9622], ["O", 0.8417, 0.6835, 0.6283], ["La", 0.0869, 0.4379, 0.6715], ["La", 0.6179, 0.6886, 0.7356], ["O", 0.076, 0.9185, 0.7363], ["O", 0.089, 0.4974, 0.8093], ["O", 0.8918, 0.0274, 0.9028], ["Si", 0.3628, 0.7709, 0.7179], ["O", 0.1875, 0.1862, 0.8432], ["La", 0.7754, 0.6928, 0.895], ["La", 0.3926, 0.9797, 0.8454], ["O", 0.3893, 0.6837, 0.7446], ["O", 0.5219, 0.2239, 0.8504], ["La", 0.9816, 0.0511, 0.7609], ["O", 0.0175, 0.2049, 0.7024], ["La", 0.6688, 0.0533, 0.7827], ["Si", 0.5387, 0.4391, 0.786], ["Si", 0.5251, 0.7949, 0.8746], ["O", 0.1779, 0.6175, 0.9107], ["La", 0.4129, 0.3582, 0.8659], ["La", 0.6928, 0.9863, 0.9317], ["La", 0.9121, 0.0877, 0.8538], ["O", 0.3913, 0.348, 0.8068], ["Si", 0.9572, 0.7538, 0.7439], ["O", 0.2067, 0.247, 0.7434], ["La", 0.4978, 0.6949, 0.6638], ["O", 0.6623, 0.8221, 0.964], ["O", 0.8485, 0.6802, 0.9656], ["O", 0.8432, 0.3757, 0.6965], ["O", 0.5298, 0.3801, 0.7532], ["O", 0.6863, 0.4529, 0.8], ["O", 0.3206, 0.136, 0.6268], ["O", 0.1778, 0.3405, 0.6305], ["O", 0.3408, 0.1951, 0.9035], ["O", 0.013, 0.6519, 0.7586], ["La", 0.7467, 0.103, 0.7054], ["O", 0.7132, 0.3472, 0.9658], ["O", 0.6745, 0.8667, 0.8558], ["O", 0.8521, 0.245, 0.8209], ["O", 0.1465, 0.8037, 0.8249], ["O", 0.2779, 0.4069, 0.6902], ["O", 0.9904, 0.5015, 0.6308], ["O", 0.5017, 0.0171, 0.9612], ["O", 0.3343, 0.7083, 0.9647], ["O", 0.7805, 0.9436, 0.674], ["O", 0.2319, 0.386, 0.8942], ["O", 0.6559, 0.5637, 0.855], ["La", 0.4035, 0.319, 0.6593], ["Si", 0.2208, 0.2158, 0.8091], ["O", 0.5426, 0.6994, 0.9007], ["O", 0.7395, 0.9579, 0.7439], ["O", 0.6515, 0.3515, 0.6316], ["La", 0.7596, 0.3935, 0.8501], ["La", 0.7855, 0.4144, 0.7457], ["La", 0.2349, 0.7235, 0.7819], ["O", 0.9909, 0.9736, 0.9661], ["O", 0.9709, 0.9935, 0.6278], ["O", 0.9464, 0.8491, 0.8544], ["O", 0.1393, 0.8314, 0.9677], ["La", 0.1246, 0.1506, 0.9248], ["O", 0.1993, 0.8804, 0.8775], ["O", 0.3372, 0.6813, 0.6283], ["O", 0.4993, 0.5218, 0.6273], ["Si", 0.9902, 0.3329, 0.7987], ["Si", 0.9921, 0.8267, 0.9553], ["Si", 0.1885, 0.256, 0.7091], ["O", 0.5574, 0.6008, 0.784], ["O", 0.2585, 0.6618, 0.6925], ["O", 0.0977, 0.2605, 0.7993]]}, "structure_after_r2scan": {"lattice_angstrom": [[9.228, 5.328, 0.0], [-9.228, 5.328, 0.0], [0.0, 0.0, 46.197]], "sites_fractional": [["Si", 0.9926, 0.4964, 0.5967], ["Si", 0.1637, 0.8298, 0.5862], ["Si", 0.9994, 0.0017, 0.5926], ["Si", 0.1684, 0.3343, 0.5961], ["Si", 0.3311, 0.6641, 0.5945], ["Si", 0.3294, 0.163, 0.5932], ["Si", 0.497, 0.5027, 0.5931], ["Si", 0.668, 0.8323, 0.5899], ["Si", 0.5003, 0.9984, 0.5861], ["Si", 0.6609, 0.3379, 0.5971], ["Si", 0.831, 0.6656, 0.5945], ["Si", 0.8342, 0.1628, 0.5946], ["C", 0.1627, 0.6625, 0.5806], ["C", 0.3324, 0.9969, 0.5785], ["C", 0.1652, 0.1664, 0.5799], ["C", 0.33, 0.5001, 0.5794], ["C", 0.4982, 0.8311, 0.5789], ["C", 0.4964, 0.3322, 0.5802], ["C", 0.6665, 0.666, 0.5787], ["C", 0.8334, 0.0006, 0.5779], ["C", 0.6668, 0.169, 0.5822], ["C", 0.8299, 0.4983, 0.5808], ["C", 0.9994, 0.8343, 0.5797], ["C", 0.9981, 0.3322, 0.5818], ["Si", 0.1651, 0.6644, 0.5387], ["Si", 0.3331, 0.9998, 0.537], ["Si", 0.1666, 0.168, 0.5392], ["Si", 0.3322, 0.4993, 0.5392], ["Si", 0.4994, 0.832, 0.5377], ["Si", 0.4996, 0.3342, 0.5395], ["Si", 0.6667, 0.6655, 0.5386], ["Si", 0.8345, 0.0011, 0.5381], ["Si", 0.6678, 0.1682, 0.5389], ["Si", 0.8318, 0.499, 0.5399], ["Si", 0.9992, 0.833, 0.5382], ["Si", 0.9997, 0.3329, 0.5401], ["C", 0.1667, 0.5, 0.5252], ["C", 0.3333, 0.8333, 0.5252], ["C", 0.1667, 1.0, 0.5252], ["C", 0.3333, 0.3333, 0.5252], ["C", 0.5, 0.6667, 0.5252], ["C", 0.5, 0.1667, 0.5252], ["C", 0.6667, 0.5, 0.5252], ["C", 0.8333, 0.8333, 0.5252], ["C", 0.6667, 1.0, 0.5252], ["C", 0.8333, 0.3333, 0.5252], ["C", 0.0, 0.6667, 0.5252], ["C", 0.0, 0.1667, 0.5252], ["Si", 0.1667, 0.5, 0.4842], ["Si", 0.3333, 0.8333, 0.4842], ["Si", 0.1667, 1.0, 0.4842], ["Si", 0.3333, 0.3333, 0.4842], ["Si", 0.5, 0.6667, 0.4842], ["Si", 0.5, 0.1667, 0.4842], ["Si", 0.6667, 0.5, 0.4842], ["Si", 0.8333, 0.8333, 0.4842], ["Si", 0.6667, 1.0, 0.4842], ["Si", 0.8333, 0.3333, 0.4842], ["Si", 0.0, 0.6667, 0.4842], ["Si", 0.0, 0.1667, 0.4842], ["C", 0.1667, 0.6667, 0.4705], ["C", 0.3333, 0.0, 0.4705], ["C", 0.1667, 0.1667, 0.4705], ["C", 0.3333, 0.5, 0.4705], ["C", 0.5, 0.8333, 0.4705], ["C", 0.5, 0.3333, 0.4705], ["C", 0.6667, 0.6667, 0.4705], ["C", 0.8333, 0.0, 0.4705], ["C", 0.6667, 0.1667, 0.4705], ["C", 0.8333, 0.5, 0.4705], ["C", 0.0, 0.8333, 0.4705], ["C", 0.0, 0.3333, 0.4705], ["Si", 0.1667, 0.6667, 0.4297], ["Si", 0.3333, 0.0, 0.4297], ["Si", 0.1667, 0.1667, 0.4297], ["Si", 0.3333, 0.5, 0.4297], ["Si", 0.5, 0.8333, 0.4297], ["Si", 0.5, 0.3333, 0.4297], ["Si", 0.6667, 0.6667, 0.4297], ["Si", 0.8333, 0.0, 0.4297], ["Si", 0.6667, 0.1667, 0.4297], ["Si", 0.8333, 0.5, 0.4297], ["Si", 0.0, 0.8333, 0.4297], ["Si", 0.0, 0.3333, 0.4297], ["C", 1.0, 0.5, 0.4162], ["C", 0.1667, 0.8333, 0.4162], ["C", 0.0, 0.0, 0.4162], ["C", 0.1667, 0.3333, 0.4162], ["C", 0.3333, 0.6667, 0.4162], ["C", 0.3333, 0.1667, 0.4162], ["C", 0.5, 0.5, 0.4162], ["C", 0.6667, 0.8333, 0.4162], ["C", 0.5, 1.0, 0.4162], ["C", 0.6667, 0.3333, 0.4162], ["C", 0.8333, 0.6667, 0.4162], ["C", 0.8333, 0.1667, 0.4162], ["Si", 1.0, 0.5, 0.3752], ["Si", 0.1667, 0.8333, 0.3752], ["Si", 0.0, 0.0, 0.3752], ["Si", 0.1667, 0.3333, 0.3752], ["Si", 0.3333, 0.6667, 0.3752], ["Si", 0.3333, 0.1667, 0.3752], ["Si", 0.5, 0.5, 0.3752], ["Si", 0.6667, 0.8333, 0.3752], ["Si", 0.5, 1.0, 0.3752], ["Si", 0.6667, 0.3333, 0.3752], ["Si", 0.8333, 0.6667, 0.3752], ["Si", 0.8333, 0.1667, 0.3752], ["C", 0.1667, 0.6667, 0.3615], ["C", 0.3333, 0.0, 0.3615], ["C", 0.1667, 0.1667, 0.3615], ["C", 0.3333, 0.5, 0.3615], ["C", 0.5, 0.8333, 0.3615], ["C", 0.5, 0.3333, 0.3615], ["C", 0.6667, 0.6667, 0.3615], ["C", 0.8333, 0.0, 0.3615], ["C", 0.6667, 0.1667, 0.3615], ["C", 0.8333, 0.5, 0.3615], ["C", 0.0, 0.8333, 0.3615], ["C", 0.0, 0.3333, 0.3615], ["H", 0.1667, 0.6667, 0.3384], ["H", 0.3333, 0.0, 0.3384], ["H", 0.1667, 0.1667, 0.3384], ["H", 0.3333, 0.5, 0.3384], ["H", 0.5, 0.8333, 0.3384], ["H", 0.5, 0.3333, 0.3384], ["H", 0.6667, 0.6667, 0.3384], ["H", 0.8333, 0.0, 0.3384], ["H", 0.6667, 0.1667, 0.3384], ["H", 0.8333, 0.5, 0.3384], ["H", 0.0, 0.8333, 0.3384], ["H", 0.0, 0.3333, 0.3384], ["Si", 0.0059, 0.5062, 0.0007], ["Si", 0.167, 0.8332, 0.0039], ["Si", 0.9983, 0.9978, 0.0022], ["Si", 0.1657, 0.3331, 0.9977], ["Si", 0.336, 0.6754, 0.9995], ["Si", 0.3277, 0.1622, 0.9997], ["Si", 0.503, 0.4944, 0.9983], ["Si", 0.6647, 0.8287, 0.9998], ["Si", 0.5026, 0.0033, 0.9974], ["Si", 0.6796, 0.3353, 0.0011], ["Si", 0.8323, 0.6642, 0.0023], ["Si", 0.836, 0.1683, 0.9984], ["C", 0.1704, 0.6694, 0.0152], ["C", 0.3354, 0.0005, 0.0135], ["C", 0.1647, 0.1672, 0.0134], ["C", 0.3356, 0.5017, 0.0111], ["C", 0.503, 0.8376, 0.0131], ["C", 0.5023, 0.3288, 0.0125], ["C", 0.6651, 0.6628, 0.0136], ["C", 0.8324, 0.9992, 0.0129], ["C", 0.6693, 0.1646, 0.0133], ["C", 0.8382, 0.5032, 0.015], ["C", 0.9989, 0.8326, 0.0157], ["C", 0.0016, 0.3346, 0.0127], ["Si", 0.1676, 0.6668, 0.0552], ["Si", 0.3349, 0.0005, 0.0544], ["Si", 0.1662, 0.1672, 0.0543], ["Si", 0.3337, 0.5004, 0.0533], ["Si", 0.5005, 0.8346, 0.054], ["Si", 0.5003, 0.3322, 0.0538], ["Si", 0.6656, 0.6653, 0.0544], ["Si", 0.8328, 0.0003, 0.0542], ["Si", 0.6668, 0.1653, 0.0541], ["Si", 0.8341, 0.5004, 0.0551], ["Si", 0.9994, 0.833, 0.0557], ["Si", 0.0002, 0.3331, 0.0538], ["C", 0.1667, 0.5, 0.068], ["C", 0.3333, 0.8333, 0.068], ["C", 0.1667, 1.0, 0.068], ["C", 0.3333, 0.3333, 0.068], ["C", 0.5, 0.6667, 0.068], ["C", 0.5, 0.1667, 0.068], ["C", 0.6667, 0.5, 0.068], ["C", 0.8333, 0.8333, 0.068], ["C", 0.6667, 1.0, 0.068], ["C", 0.8333, 0.3333, 0.068], ["C", 0.0, 0.6667, 0.068], ["C", 0.0, 0.1667, 0.068], ["Si", 0.1667, 0.5, 0.109], ["Si", 0.3333, 0.8333, 0.109], ["Si", 0.1667, 1.0, 0.109], ["Si", 0.3333, 0.3333, 0.109], ["Si", 0.5, 0.6667, 0.109], ["Si", 0.5, 0.1667, 0.109], ["Si", 0.6667, 0.5, 0.109], ["Si", 0.8333, 0.8333, 0.109], ["Si", 0.6667, 1.0, 0.109], ["Si", 0.8333, 0.3333, 0.109], ["Si", 0.0, 0.6667, 0.109], ["Si", 0.0, 0.1667, 0.109], ["C", 0.1667, 0.6667, 0.1227], ["C", 0.3333, 0.0, 0.1227], ["C", 0.1667, 0.1667, 0.1227], ["C", 0.3333, 0.5, 0.1227], ["C", 0.5, 0.8333, 0.1227], ["C", 0.5, 0.3333, 0.1227], ["C", 0.6667, 0.6667, 0.1227], ["C", 0.8333, 0.0, 0.1227], ["C", 0.6667, 0.1667, 0.1227], ["C", 0.8333, 0.5, 0.1227], ["C", 0.0, 0.8333, 0.1227], ["C", 0.0, 0.3333, 0.1227], ["Si", 0.1667, 0.6667, 0.1635], ["Si", 0.3333, 0.0, 0.1635], ["Si", 0.1667, 0.1667, 0.1635], ["Si", 0.3333, 0.5, 0.1635], ["Si", 0.5, 0.8333, 0.1635], ["Si", 0.5, 0.3333, 0.1635], ["Si", 0.6667, 0.6667, 0.1635], ["Si", 0.8333, 0.0, 0.1635], ["Si", 0.6667, 0.1667, 0.1635], ["Si", 0.8333, 0.5, 0.1635], ["Si", 0.0, 0.8333, 0.1635], ["Si", 0.0, 0.3333, 0.1635], ["C", 1.0, 0.5, 0.177], ["C", 0.1667, 0.8333, 0.177], ["C", 0.0, 0.0, 0.177], ["C", 0.1667, 0.3333, 0.177], ["C", 0.3333, 0.6667, 0.177], ["C", 0.3333, 0.1667, 0.177], ["C", 0.5, 0.5, 0.177], ["C", 0.6667, 0.8333, 0.177], ["C", 0.5, 1.0, 0.177], ["C", 0.6667, 0.3333, 0.177], ["C", 0.8333, 0.6667, 0.177], ["C", 0.8333, 0.1667, 0.177], ["Si", 1.0, 0.5, 0.218], ["Si", 0.1667, 0.8333, 0.218], ["Si", 0.0, 0.0, 0.218], ["Si", 0.1667, 0.3333, 0.218], ["Si", 0.3333, 0.6667, 0.218], ["Si", 0.3333, 0.1667, 0.218], ["Si", 0.5, 0.5, 0.218], ["Si", 0.6667, 0.8333, 0.218], ["Si", 0.5, 1.0, 0.218], ["Si", 0.6667, 0.3333, 0.218], ["Si", 0.8333, 0.6667, 0.218], ["Si", 0.8333, 0.1667, 0.218], ["C", 0.1667, 0.6667, 0.2317], ["C", 0.3333, 0.0, 0.2317], ["C", 0.1667, 0.1667, 0.2317], ["C", 0.3333, 0.5, 0.2317], ["C", 0.5, 0.8333, 0.2317], ["C", 0.5, 0.3333, 0.2317], ["C", 0.6667, 0.6667, 0.2317], ["C", 0.8333, 0.0, 0.2317], ["C", 0.6667, 0.1667, 0.2317], ["C", 0.8333, 0.5, 0.2317], ["C", 0.0, 0.8333, 0.2317], ["C", 0.0, 0.3333, 0.2317], ["H", 0.1667, 0.6667, 0.2548], ["H", 0.3333, 0.0, 0.2548], ["H", 0.1667, 0.1667, 0.2548], ["H", 0.3333, 0.5, 0.2548], ["H", 0.5, 0.8333, 0.2548], ["H", 0.5, 0.3333, 0.2548], ["H", 0.6667, 0.6667, 0.2548], ["H", 0.8333, 0.0, 0.2548], ["H", 0.6667, 0.1667, 0.2548], ["H", 0.8333, 0.5, 0.2548], ["H", 0.0, 0.8333, 0.2548], ["H", 0.0, 0.3333, 0.2548], ["O", 0.8398, 0.9562, 0.8045], ["O", 0.0216, 0.8266, 0.9214], ["La", 0.7631, 0.7157, 0.8156], ["La", 0.8079, 0.54, 0.6682], ["O", 0.9754, 0.5997, 0.8644], ["La", 0.5234, 0.2692, 0.9387], ["O", 0.1653, 0.3274, 0.9619], ["O", 0.9245, 0.3036, 0.8804], ["O", 0.9248, 0.2752, 0.7666], ["O", 0.2126, 0.0626, 0.7875], ["O", 0.4523, 0.9038, 0.8007], ["O", 0.6304, 0.1469, 0.7425], ["O", 0.5231, 0.8594, 0.6995], ["O", 0.8284, 0.13, 0.6302], ["Si", 0.8266, 0.979, 0.6413], ["O", 0.0232, 0.5292, 0.9663], ["O", 0.6774, 0.8489, 0.6252], ["O", 0.3214, 0.8559, 0.7367], ["O", 0.2756, 0.1545, 0.6963], ["O", 0.506, 0.4767, 0.9629], ["Si", 0.0741, 0.7683, 0.8539], ["La", 0.2717, 0.8257, 0.9254], ["O", 0.7238, 0.4233, 0.9054], ["La", 0.3455, 0.0891, 0.7415], ["La", 0.3542, 0.5348, 0.9353], ["O", 0.855, 0.633, 0.718], ["O", 0.3975, 0.6796, 0.8559], ["O", 0.5117, 0.8939, 0.8927], ["La", 0.1533, 0.4961, 0.8659], ["O", 0.6022, 0.5516, 0.6851], ["La", 0.9124, 0.3924, 0.9292], ["O", 0.3085, 0.1516, 0.9646], ["O", 0.8554, 0.7527, 0.7655], ["O", 0.8406, 0.1681, 0.9625], ["O", 0.8408, 0.6813, 0.6287], ["La", 0.0927, 0.4276, 0.6719], ["La", 0.6275, 0.6658, 0.7354], ["O", 0.0848, 0.8995, 0.7351], ["O", 0.1, 0.4731, 0.8095], ["O", 0.9064, 0.0211, 0.903], ["Si", 0.3714, 0.7603, 0.7178], ["O", 0.1984, 0.1608, 0.8422], ["La", 0.7886, 0.6668, 0.8939], ["La", 0.4064, 0.9509, 0.8466], ["O", 0.4061, 0.6709, 0.7427], ["O", 0.5369, 0.1953, 0.8515], ["La", 0.9885, 0.0296, 0.76], ["O", 0.026, 0.1944, 0.7015], ["La", 0.677, 0.0318, 0.7824], ["Si", 0.548, 0.4181, 0.7852], ["Si", 0.5389, 0.7694, 0.8759], ["O", 0.1768, 0.5906, 0.9116], ["La", 0.4224, 0.3284, 0.8654], ["La", 0.7047, 0.9743, 0.9312], ["La", 0.9236, 0.0639, 0.8531], ["O", 0.4018, 0.3238, 0.806], ["Si", 0.9681, 0.7352, 0.7434], ["O", 0.2133, 0.2325, 0.7428], ["La", 0.5026, 0.6886, 0.6638], ["O", 0.659, 0.8151, 0.9648], ["O", 0.8503, 0.6806, 0.9661], ["O", 0.8541, 0.363, 0.696], ["O", 0.5402, 0.364, 0.752], ["O", 0.6944, 0.4285, 0.7989], ["O", 0.3219, 0.1289, 0.6268], ["O", 0.1786, 0.3357, 0.6307], ["O", 0.3471, 0.1637, 0.9038], ["O", 0.0235, 0.6339, 0.7586], ["La", 0.7538, 0.0897, 0.7054], ["O", 0.7171, 0.3459, 0.9668], ["O", 0.6873, 0.8459, 0.8568], ["O", 0.8623, 0.2215, 0.8205], ["O", 0.1618, 0.7805, 0.8243], ["O", 0.2865, 0.3985, 0.6906], ["O", 0.9909, 0.4996, 0.6315], ["O", 0.5034, 0.014, 0.9614], ["O", 0.335, 0.6986, 0.9645], ["O", 0.7858, 0.9323, 0.6736], ["O", 0.2531, 0.3702, 0.895], ["O", 0.6629, 0.5362, 0.8544], ["La", 0.4114, 0.3134, 0.6592], ["Si", 0.231, 0.1917, 0.8079], ["O", 0.5644, 0.681, 0.9023], ["O", 0.7476, 0.9391, 0.7428], ["O", 0.6514, 0.343, 0.6319], ["La", 0.7724, 0.3685, 0.8494], ["La", 0.7966, 0.3976, 0.746], ["La", 0.2461, 0.6996, 0.7821], ["O", 0.9928, 0.9697, 0.9659], ["O", 0.9731, 0.9917, 0.6277], ["O", 0.9583, 0.8274, 0.853], ["O", 0.1441, 0.8336, 0.9682], ["La", 0.1387, 0.1436, 0.9245], ["O", 0.206, 0.8523, 0.8772], ["O", 0.3405, 0.6802, 0.6287], ["O", 0.4987, 0.5165, 0.6276], ["Si", 0.0005, 0.3097, 0.7982], ["Si", 0.9951, 0.8226, 0.9552], ["Si", 0.1959, 0.2448, 0.7086], ["O", 0.5646, 0.579, 0.784], ["O", 0.2615, 0.651, 0.693], ["O", 0.1053, 0.2344, 0.799]]}, "definitions": "The barrier for holes is the channel's valence edge less the insulator's, and that for electrons is the insulator's conduction edge less the channel's. By our own rule, the glass's valence edge passes over one filled level for every 20 anions, which in oxides usually puts it 0.2 to 0.7 eV under the highest, and with nitrogen can put it further. Its conduction edge passes over up to as many empty levels that are spread over fewer than ten atoms.", "run_times": ["r²SCAN and HSE06 on the channel's crystal (8 atoms): 8 s on 16 vCPUs (Intel Xeon).", "melt, quench and vibrations of the glass with PET-MAD, 6 runs (98 atoms): 1,743 to 2,119 s each on 4 vCPUs (AMD EPYC).", "r²SCAN relaxation of the glass in the DFT code, 6 runs (98 atoms): 202 to 848 s each on 16 vCPUs (AMD EPYC, Intel Xeon).", "levels of the glass in the DFT code, once with HSE06 and twice with dielectric-dependent PBE0, 6 runs (98 atoms): 207 to 514 s each on 16 vCPUs (AMD EPYC).", "melt and quench of the insulator on the channel with PET-MAD, 10 runs (270 atoms): 756 to 2,192 s each on 16 vCPUs (AMD EPYC, Intel Xeon).", "r²SCAN relaxation of the stack in the DFT code, 10 runs (366 atoms): 169 to 411 s each on 16 vCPUs (AMD EPYC, Intel Xeon)."]}